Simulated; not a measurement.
{"formula": "ZnCrVO4", "space_group": "Imma", "property": "surface energy and band edges", "of": {"face": "(1 0 1)", "termination": "half a plane of Cr, with Zn at 0.60 Å beneath it as cut"}, "method": {"name": "r²SCAN+U (U = 1 eV on Cr and 1 eV on V) on a slab", "program": "dft"}, "notes": ["The cut leaves half of one plane on each side, and a face that ends in a whole plane can have very different values.", "The cut breaks 9.9 Cr–O (2.00 Å) and 6.6 Zn–O (1.97 Å) bonds per nm², for the two new faces together.", "In the slab, the orbitals that have a U started from the crystal's own filling. The free atoms were slightly shaken. The outer ions' other fillings weren't searched, and one may lie lower.", "The slab is bare and stoichiometric. A learned potential (PET-OMat) chose its cut and starting positions, from which r²SCAN+U relaxed it.", "The remaining notes are on the crystal's structure and ground state.", "In our tests on oxides, the gap in r²SCAN with a U missed measured ones by 0.5 eV on average, and was about as often too wide as too narrow.", "r²SCAN+U can choose the wrong magnetic order, or give one to a crystal that really has none."], "caution": "Some of these results are doubtful; see the notes after them.", "values": {"surface_energy_J_per_m2": null, "ionisation_energy_eV": null, "electron_affinity_eV": null}, "structure": {"cell": {"a": 5.93, "b": 5.894, "c": 8.392}, "sites": [["Zn", "4e", 0, 0.25, 0.6239], ["Cr", "4c", 0.25, 0.25, 0.25], ["V", "4a", 0, 0, 0], ["O", "8h", 0, 0.0234, 0.2421], ["O", "8i", 0.2299, 0.25, 0.0118]], "relaxed_in": "r²SCAN+U (U = 1 eV on Cr and 1 eV on V)", "starting_structure": "a calculated one from the Alexandria database", "slab": {"atoms": 84, "thickness_A": 14.5, "surface_cell": {"a": 5.92, "b": 10.23, "gamma": 89.7}}}, "ground_state": {"method": "r²SCAN+U", "program": "dft", "energy_above_hull_meV_per_atom": 5, "magnetic_order": "ferrimagnetic"}, "notes_on_the_results": {"notes": ["The slab, or the cell that it's set against, may not have kept the crystal's state of spins and orbitals. So its figures are unreliable, and none is given as a value."], "on_the_method": {"known_error": "None applies, since it gives no value."}}, "run_times": {"this_property": ["The learned potential PET-OMat, first guess at the structure, which DFT may not use (14 atoms): 8 s on 4 vCPUs (AMD EPYC).", "The learned potential PET-OMat, screening and relaxations of candidate slabs, 4 runs (at most 96 atoms): from 1.9 min (1 face) to 6.7 min (12 faces) on 16 vCPUs (AMD EPYC), summing to 14 min.", "r²SCAN+U single point, 20 runs (spin-polarised): from 16 s (28 atoms, 40 k-points) to 34 min (140 atoms, 9 k-points, cell with vacuum) on 16 vCPUs (AMD EPYC), summing to 2.1 h.", "r²SCAN+U single point, 3 runs (14 atoms, spin-polarised): from 21 s (80 k-points) to 25 s (96 k-points) on 4 vCPUs (AMD EPYC), summing to 70 s.", "r²SCAN+U single point (140 atoms, 49 k-points, spin-polarised, cell with vacuum): 41 min on 32 vCPUs (AMD EPYC).", "r²SCAN+U relaxation in a fixed cell, 12 runs (spin-polarised): from 69 s (14 atoms, 80 k-points, 6 steps) to 31 min (140 atoms, 9 k-points, cell with vacuum, 11 steps) on 16 vCPUs (AMD EPYC), summing to 84 min.", "r²SCAN+U relaxation in a fixed cell (70 atoms, 49 k-points, spin-polarised, cell with vacuum, 12 steps): 16 min on 32 vCPUs (AMD EPYC).", "r²SCAN+U single point, out of memory (70 atoms, 100 k-points, spin-polarised, cell with vacuum): 31 s on 32 vCPUs (AMD EPYC).", "r²SCAN+U single point with band energies (140 atoms, 16 k-points, bands at 20 k-points, spin-polarised, cell with vacuum): 10 min on 16 vCPUs (AMD EPYC).", "r²SCAN+U single point with band energies (14 atoms, 48 k-points, bands at 1 k-point, spin-polarised): 14 s on 4 vCPUs (AMD EPYC).", "HSE06 single point with band energies (14 atoms, 48 k-points, bands at 4 k-points, spin-polarised): 50 s on 16 vCPUs (AMD EPYC).", "Together these used 94 vCPU-hours.", "These runs were for 6 cuts of its faces together."]}}